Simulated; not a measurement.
{"formula": "K2YGaCl6", "space_group": "R3", "property": "orbital make-up of the electronic states", "method": {"name": "r²SCAN+rVV10, with Löwdin's projections of the states", "program": "our DFT code", "known_error": "In our tests on 61 crystals, our DFT code and VASP agreed within 0.05 eV on a centre and 1 point on a share nine times in ten, but another choice of orbitals often changes a share by 10 to 60% of itself, and typically moves a centre by 0.1 eV, or by 0.3 for an early metal's d and 0.7 for a metal's p."}, "notes": ["Our DFT code projects the states on free atoms' orbitals, made orthogonal by Löwdin's method, and our own script averages over energy, so counts and shares are approximate.", "A shell's centre is the mean energy of the middle 80% of its filled states, over all its element's atoms, and its marks are the means around their 10% and 90% points. Its count includes its share of the bonds, so a formally empty shell has one too.", "Energies are from the valence-band top, and states are counted down to −17 eV. A shell may have gaps between its marks, so its centre is a mean and needn't be a level. Weight in a distant band can pull a mark far out, and the centre too.", "The shares of the highest filled and the lowest empty state are means over any states that are degenerate with them. Those within 0.3 eV can differ, since a flatter band nearby can outweigh that state.", "The rest of the states lies in shells that aren't named, such as most elements' outer s, or in no orbital, as between the atoms. Most metals' empty p shells aren't projected on, so their neighbours' counts and shares take in part of that weight.", "The d shell of Y is wide enough to take in part of the neighbours' states, so its weight in the filled states can be too high.", "The remaining notes are on the crystal's structure and ground state.", "The gap of a halide in r²SCAN+rVV10 is typically 25 to 35% too narrow, by our tests."], "values": {"filled_shells": {"K 3p": {"electrons_per_atom": 6.0, "centre_eV": -12.49, "lower_mark_eV": -12.6, "upper_mark_eV": -12.4}, "Y 4d": {"electrons_per_atom": 1.6, "centre_eV": null, "lower_mark_eV": null, "upper_mark_eV": -2.1}, "Ga 4s": {"electrons_per_atom": 1.9, "centre_eV": -2.42, "lower_mark_eV": -4.8, "upper_mark_eV": -0.1}, "Ga 4p": {"electrons_per_atom": 0.8, "centre_eV": null, "lower_mark_eV": null, "upper_mark_eV": -2.2}, "Cl 3p": {"electrons_per_atom": 5.5, "centre_eV": -2.4, "lower_mark_eV": -3.4, "upper_mark_eV": -1.7}}, "shares_within_0.3_eV_of_the_valence_band_top_percent": {"Cl 3p": 47, "Ga 4s": 46, "Y 4d": 3, "the rest": 4}, "shares_within_0.3_eV_of_the_conduction_band_bottom_percent": {"Y 4d": 53, "Ga 4p": 31, "Cl 3p": 5, "the rest": 11}, "shares_of_the_highest_filled_state_percent": {"Cl 3p": 50, "Ga 4s": 47, "Y 4d": 1, "the rest": 3}, "shares_of_the_lowest_empty_state_percent": {"Y 4d": 53, "Ga 4p": 36, "Cl 3p": 2, "the rest": 9}}, "structure": {"cell": {"a": 7.576, "c": 18.361}, "sites": [["K", "3a", 0, 0, 0], ["K", "3a", 0, 0, 0.488], ["Y", "3a", 0, 0, 0.7107], ["Ga", "3a", 0, 0, 0.2187], ["Cl", "9b", 0.0136, 0.4069, 0.4529], ["Cl", "9b", 0.0772, 0.7051, 0.2894]], "relaxed_in": "r²SCAN+rVV10", "starting_structure": "a calculated one from the Alexandria database"}, "ground_state": {"method": "r²SCAN+rVV10", "program": "our DFT code", "energy_above_hull_meV_per_atom": 98, "magnetic_order": "none"}, "notes_on_the_results": {"notes": ["Part of Y 4d lies far down, among the s bands, which pull its lower mark down to −14.6 eV, and can pull its centre too, which comes out at −4.44 eV, so neither is given as a value.", "Part of Ga 4p lies far down, among the s bands, which pull its lower mark down to −14.6 eV, and can pull its centre too, which comes out at −5.23 eV, so neither is given as a value.", "The highest energy at which K 3p holds most of the states is −12.38 eV, and the next band begins 7.45 eV above that."]}, "run_times": {"this_property": ["Our DFT code, r²SCAN+rVV10 single point with density of states (10 atoms, 4×4×4 k-mesh, 9×9×9 k-mesh for the density of states): 52 s on 16 vCPUs (Intel Xeon)."]}}